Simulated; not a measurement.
{"formula": "Rb2SbB3O8", "space_group": "P2_1/c", "property": "point defect", "of": {"defect": "interstitial Rb"}, "method": {"name": "r²SCAN supercell at one k-point, searched from several starting structures in PBEsol, corrected for its size, and set against HSE06's band edges", "program": "VASP 6.6.1, with our DFT code for the band edges and the permittivity, and pydefect 0.10.1 for the correction"}, "notes": ["Charges from +1 to −1 were calculated, in a supercell of 112 atoms whose images lie 11.5 Å apart. There, at one mean-value k-point, away from Γ, VASP relaxed seven defect structures with PBEsol, and then, with r²SCAN, the best at each charge that the defect held. A relaxation stops, often at its first step in the second functional, once it is predicted to gain under 4 meV more in the first or 8 meV in the second, and that gain is counted. One that runs out of steps may have up to 50 meV left. The size correction (after Kumagai and Oba) uses a static permittivity of 6.2 to 7.1 by axis.", "Only its likeliest places were calculated, so a lower one may have been missed. Only the nearest neighbours are listed, so longer bonds may be left out.", "The remaining notes are on the crystal's structure and ground state.", "The gap in r²SCAN is typically 20 to 30% too narrow, by our tests."], "caution": "Some of these results are doubtful; see the notes after them.", "values": {"stable_charges": null, "transition_levels": null, "formation_energy_with_fermi_level_at_valence_band_top_eV": null, "formation_energy_with_fermi_level_in_mid_gap_eV": null}, "structure": {"cell": {"a": 5.97, "b": 11.368, "c": 11.376, "beta": 103.67}, "sites": [["Rb", "4e", 0.2103, 0.0995, 0.416], ["Rb", "4e", 0.2504, 0.0977, 0.0175], ["Sb", "4e", 0.3695, 0.6902, 0.7193], ["B", "4e", 0.0989, 0.1666, 0.7073], ["B", "4e", 0.2423, 0.7405, 0.4468], ["B", "4e", 0.3332, 0.5237, 0.2046], ["O", "4e", 0.0155, 0.736, 0.9015], ["O", "4e", 0.0479, 0.6526, 0.7068], ["O", "4e", 0.1507, 0.0499, 0.6631], ["O", "4e", 0.2907, 0.641, 0.1806], ["O", "4e", 0.3094, 0.2276, 0.7701], ["O", "4e", 0.3078, 0.6614, 0.5416], ["O", "4e", 0.4159, 0.7153, 0.8979], ["O", "4e", 0.4506, 0.5175, 0.7403]], "relaxed_in": "r²SCAN", "starting_structure": "a measured one from the Crystallography Open Database"}, "ground_state": {"method": "r²SCAN", "program": "our DFT code", "energy_above_hull_meV_per_atom": 0, "magnetic_order": "none"}, "notes_on_the_results": {"notes": ["The band edges are HSE06's, by our DFT code, 5.7 eV apart. Aligned by the mean electrostatic potential, HSE06's valence-band top lies 0.85 eV below r²SCAN's, and its conduction-band bottom 0.36 eV above r²SCAN's, whose gap is 4.46 eV with the supercell's settings. These values leave out spin–orbit coupling, which hardly changes the ground state's gap. Unless it is said below, a deep level stays put while those edges move, so its depth changes by that edge's shift.", "The defect's levels aren't settled, since at a charge of 0 a run didn't finish or didn't settle.", "The study goes on without counting those runs of the defect, so none of the numbers below is settled. As the Fermi level rises through the gap, the defect's charge goes from +1 to −1. (+1/−1) lies 4.21 eV above the valence-band top and 1.46 eV below the conduction-band bottom. It takes more than one electron at once (negative U), and there the charge 0 lies 0.43 eV higher. A missing state could only deepen the donor level.", "At a charge of +1, it has 7 O at 2.67 to 2.92 Å, 4 B at 2.82 to 3.23 Å and 2 Rb at 3.09 Å. At a charge of −1, it has 7 O at 2.62 to 3.00 Å, 3 B at 2.84 to 3.14 Å and 2 Rb at 3.08 Å, and one O atom has moved 1.8 Å off its site.", "Formation energy, not settled: 1.38 eV with the Fermi level in mid-gap (−1.45 eV at the valence-band top and 1.30 eV at the conduction-band bottom), under the conditions of growth that favour the defect most, with a chemical potential, counted from the element at 0 K, of −1.80 eV for Rb, in equilibrium with solid RbBO₂ from the Materials Project and solid RbSbO₂ from the Materials Project. Under the conditions that favour it least, it costs 1.23 eV more. Where the energy is below zero, the defect would form until it had moved the Fermi level.", "At a charge of −1 the defect can capture a hole from the valence-band top, which frees 3.78 eV. Its luminescence isn't settled, since its levels aren't, so these numbers are only for information. The atoms then rearrange, by 65.1 amu^½ Å in mass-weighted distance, and give 1.43 eV to phonons, so the emission peaks at 2.35 eV. Of that relaxation, 0.31 eV is the correction for the cell's size, mostly for the ions' polarisation beyond it. The motion and its forces are only those within the cell. An atom moves by 1.5 Å or more, so that distance is too long if a like site lies nearer. By the forces that set off that motion, the phonons' mean energy is 60 meV, and so the Huang–Rhys factor is 24. That makes the band 0.69 eV wide at half its height in the cold, and 0.76 eV at 300 K. The two states' parabolas cross 0.96 eV up, which is the classical barrier to capture without light. Any error in HSE06's gap passes into these energies. This capture is at the level (0/−1), 3.78 eV above the valence-band top and 1.89 eV below the conduction-band bottom. That isn't among the levels above, since the state at a charge of 0 misses being stable by 0.43 eV where it comes nearest. In that state, with one unpaired electron and 65% of the atoms' spin on one Sb and two O, it has 7 O at 2.66 to 3.04 Å, 4 B at 2.82 to 3.24 Å and 2 Rb at 3.07 to 3.10 Å.", "At a charge of 0 at least one starting structure didn't settle, or rearranged the whole cell, and is left out. At a charge of −1 the defect has more electrons than its kind usually holds. The extra electrons may be trapped on the host's atoms beside it, and no run shows whether they would be lower if trapped far away."], "on_the_method": {"known_error": "This sort of defect wasn't checked systematically, but donors' levels deeper than 0.1 eV were 0.4 eV from measured ones on average, and anion vacancies' 0.6 eV; formation energies were 0.5 eV off for Schottky and Frenkel pairs, nearly all in halides, and a like calculation of neutral oxygen vacancies was 0.8 eV off."}}, "run_times": {"this_property": ["Our DFT code, r²SCAN single point (56 atoms, 16 k-points): 12 s on 16 vCPUs (Intel Xeon).", "Our DFT code, HSE06 single point with band energies (56 atoms, 8 k-points, bands at 1 k-point): 4.4 min on 32 vCPUs (Intel Xeon).", "Our DFT code, r²SCAN single point with band energies (56 atoms, 36 k-points, bands at 4 k-points): 16 s on 16 vCPUs (Intel Xeon).", "Our DFT code, r²SCAN DFPT Γ-point phonons, permittivity and Born charges with their ground state (56 atoms, 16 k-points, further k-points of its own for the field's response): 2.1 min on 16 vCPUs (AMD EPYC).", "pydefect, finite-size charge corrections, 9 runs: 2 to 4 s each on 4 vCPUs, summing to 25 s.", "Its runs, timed or not, include those on the perfect crystal, and any on an element, but not those behind its hull of competing phases."]}}